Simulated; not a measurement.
{"formula": "SrTiO3", "space_group": "Pm-3m", "property": "barrier to an ion's migration", "of": {"ion": "Sr", "charge": 2, "mechanism": "vacancy", "path": "the easiest"}, "method": {"name": "r²SCAN in a supercell, on paths from nudged elastic bands in the learned potential PET-MAD", "program": "The DFT code, with UPET 0.3.1 and ASE 3.30 for the paths", "known_error": "For doubly charged ions in crystals without moments we have compared only four barriers with measurements, which plain r²SCAN missed by 0.1 to 0.3 eV, three of them too low; the highest of those barriers is about 2.7 eV."}, "notes": ["The barrier is the least energy, above the lowest form of one isolated vacancy, at which the hops that were found join into an endless path. The energy to make the vacancy, its binding to other defects, and zero-point motion are left out.", "The supercell has 80 atoms and repeats every 11.1 Å, with the crystal's lattice held. The vacancy is made by removing Sr²⁺, against a uniform background charge, so no polaron goes with it.", "The potential's own values and the size corrections come from structures that the learned potential PET-MAD relaxed and DFT didn't. The potential was trained on r²SCAN, and has no notion of charge.", "Each energy has its own size correction, for the strain between the defect and its periodic copies, which the potential finds in a cell of 320 atoms. By a sum over point charges, the charge's interaction with its copies makes the barrier too high by about 0.8 eV divided by the static permittivity, which wasn't calculated.", "Fixed settings of the search for hops, unless a run says otherwise: BFGS relaxes the defect's forms to 0.015 eV/Å or for 150 steps, whichever comes first. A band starts with 5 to 9 images between its ends, and has springs of 1 eV/Å² and the improved tangent. FIRE moves it to 0.3 eV/Å or for 25 steps, and then, with its top image climbing and looser limits for the others, to 0.04 eV/Å or for 80 steps. A band that passes a resting place is split there. A top image that hasn't settled is then moved on its own, by BFGS. A hop is given up if its ends relax to other places, if over 0.12 eV/Å is left on its top image, or if an atom jumps over 2.2 Å between images. In a larger cell BFGS relaxes each form and saddle to 0.01 eV/Å or for 110 steps, with a saddle kept from moving along its band. Any band still running 120 minutes into the search is stopped, and so is any relaxation at 180 minutes.", "Fixed settings of DFT's correction of a hop: it takes up to 10 quasi-Newton steps, which start from the potential's force constants and move no atom over 0.2 Å. They end once the next is predicted to change the energy by under 0.02 eV, or 0.06 after the last that is allowed, and that change is added. A saddle whose first forces reach 0.15 eV/Å (rms) is also tested by a step off it.", "The remaining notes are on the crystal's structure and ground state.", "The gap in r²SCAN is typically 20 to 30% too narrow, by our tests."], "caution": "Some of these results are doubtful; see the notes after them.", "structure": {"cell": {"a": 3.907}, "sites": [["Sr", "1a", 0, 0, 0], ["Ti", "1b", 0.5, 0.5, 0.5], ["O", "3c", 0, 0.5, 0.5]], "relaxed_in": "r²SCAN", "starting_structure": "a measured one from the Crystallography Open Database"}, "values": {"barrier_eV": 3.97, "path_crosses_the_crystal": "in all three directions", "hops_calculated_in_DFT": [{"between": "two Sr sites", "length_Å": 3.91, "direction": "along ⟨100⟩", "saddle_above_the_lowest_form_eV": 3.97}], "neighbours_of_the_moving_ion": {"at_the_limiting_saddle": "4 O at 2.25 to 2.30 Å and 4 Ti at 2.90 to 2.96 Å", "nearest_other_atom_there": "O at 3.23 Å", "nearest_O_there_had_they_not_moved": "1.87 to 2.04 Å", "nearest_O_when_it_is_on_its_lattice_site": "12 at 2.76 Å"}, "size_correction_in_the_barrier_eV": -0.25, "by_the_learned_potential_alone": {"barrier_eV": 4.08, "energies_along_the_limiting_hop_without_size_correction_eV": [0.02, 0.07, 1.22, 3.09, 4.33, 3.04, 1.07, 0.07, 0.02], "limiting_hop_bows_by_Å": 0.1}}, "measured": ["The measured activation energy for migration of its O atoms is 0.6 eV, for the hopping of isolated oxygen vacancies, from anelastic relaxation spectra (quoted by Cordero et al., arXiv:2410.08767, 2024).", "An activation energy can include the energy of making or freeing the defect that moves, and is a mean over the paths that are taken."], "ground_state": {"method": "r²SCAN", "program": "dft", "energy_above_hull_meV_per_atom": 0, "magnetic_order": "none"}, "notes_on_the_results": {"notes": ["In PET-MAD the perfect supercell is slightly unstable: relaxed from small random shifts, its atoms end up to 0.14 Å from their sites, and its energy falls by 1.0 meV per atom, or 0.08 eV in all. The hops are those of the distorted supercell, with one of each kind standing for the rest, though sites that should be alike differ by 0.02 eV.", "On the potential's vacancy and saddle, r²SCAN found forces of 0.08 eV/Å (rms). Relaxing them in r²SCAN moved atoms by up to 0.10 Å. That took 1 step for the vacancy and 1 step for the saddle.", "The potential's own barrier is rough, as any over 3 eV is, since a potential learns few cells that are so squeezed.", "In the supercell the potential has 4.33 eV for the saddle that limits its own easiest path, and on the same structures, with no atom moved, a second potential, PET-OMat, has 4.12 eV.", "The search follows a limited number of forms and hops, and can miss a lower path. Of 2 candidate hops, 1 was followed to a saddle."]}, "run_times": {"this_property": ["The learned potential PET-MAD, relaxations and nudged elastic bands for a vacancy's hops (79 atoms, at least 1 path, minima and saddles relaxed again with 319 atoms): 8.6 min on 16 vCPUs (AMD EPYC).", "The learned potential PET-MAD, finite-difference Hessian to precondition DFT's steps, 2 runs (79 atoms): 83 to 87 s each on 4 vCPUs (AMD EPYC).", "r²SCAN single point, 4 runs (79 atoms, 1 k-point, charged cell): 45 to 48 s each on 4 vCPUs (Intel Xeon), summing to 3.1 min.", "Together these used 2.7 vCPU-hours."]}}